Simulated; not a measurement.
{"formula": "Pd12PtAg3", "space_group": "P4/mmm", "property": "magnetic ground state among collinear orders", "method": {"name": "r²SCAN", "program": "dft", "known_error": "On metals with no moment on V to Ni or in an f shell in our tests, it told rightly whether a magnet has a net moment or is an antiferromagnet in 4 of 7, gave moments to 7 of 18 that have no magnetic order, and made weak magnets' moments several times too large. Its competing phases and elements may have used any of our builds. Put on one zero, their energies agreed within 0.13 meV per atom in nine of ten, but about one magnetic run in fifty ended in another state."}, "notes": ["The moments are spins alone, and a site's is that within a sphere whose radius is about 0.4 of its atom's shortest bond.", "A label such as Pd1 counts that element's sites, in the structure's order.", "The values with spin–orbit coupling rest on a further run, with no atom moved and the spins started along c. All the others leave it out.", "The magnetic orders were compared without spin–orbit coupling, which is strong on Pt, and can change which is lowest."], "caution": "Some of these results are doubtful; see the notes after them.", "values": {"magnetic_order": "ferromagnetic", "kind_of_order_is_decided_in_this_method": false, "net_moment_μB_per_formula_unit": 3.72, "magnetisation_T": 0.18, "site_moments_μB": {"Pd1": 0.31, "Pd2": 0.23, "Pd3": 0.25, "Pd4": 0.36, "Pd5": 0.23, "Pt": 0.49}, "spin_polarisation_at_fermi_level_percent": -37, "with_spin_orbit": {"sizes_of_spin_moments_μB": {"Pd": {"from": 0.18, "to": 0.3}, "Pt": 0.38}, "net_spin_moment_μB_per_formula_unit": 2.97}, "without_it_on_the_same_k_points": {"sizes_of_spin_moments_μB": {"Pd": {"from": 0.2, "to": 0.35}, "Pt": 0.47}, "net_spin_moment_μB_per_formula_unit": 3.41}, "list_of_orders": [{"order": "parallel spins", "energy_meV_per_magnetic_atom": 0}, {"order": "another order (0.3 μB on only 7/12 of the Pd)", "energy_meV_per_magnetic_atom": 0.8}, {"order": "no moments", "energy_meV_per_magnetic_atom": 8.8}]}, "structure": {"cell": {"a": 3.943, "c": 15.797}, "sites": [["Pd", "1a", 0, 0, 0], ["Pd", "1b", 0, 0, 0.5], ["Pd", "2g", 0, 0, 0.249], ["Pd", "4i", 0, 0.5, 0.1224], ["Pd", "4i", 0, 0.5, 0.3744], ["Pt", "1c", 0.5, 0.5, 0], ["Ag", "1d", 0.5, 0.5, 0.5], ["Ag", "2h", 0.5, 0.5, 0.2487]], "relaxed_in": "r²SCAN", "starting_structure": "a calculated one from the Alexandria database"}, "ground_state": {"method": "r²SCAN", "program": "dft", "energy_above_hull_meV_per_atom": 15}, "notes_on_the_results": {"notes": ["By their coarse meshes of k-points, the list's energies can be several meV off.", "The polarisation is averaged over about 0.1 eV, and is negative since it favours the minority spin.", "The magnetic order is undecided, since the lowest states are too close to rank with confidence. One of them has opposed spins and no net moment, and the values are for another. DFT often gives a metal weak moments that the real one lacks, so this one's may not be real.", "This is the lowest state found from 14 collinear starts. The list's distances and energies, per magnetic atom, are from rougher runs with fewer k-points, on the structure relaxed from parallel spins. With the two compared states relaxed and with the full k-points, the best other state lies 2.1 meV per magnetic atom higher. The atoms that count as magnetic here are 7/12 of the Pd and all of the Pt."]}}